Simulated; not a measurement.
{"formula": "Pt2CuAu", "space_group": "C2/m", "property": "electric field gradients and quadrupole couplings", "method": {"name": "r²SCAN", "program": "dft", "known_error": "These runs use's own PAW data, which differ from the ground state's."}, "notes": ["The gradients are for atoms at rest. Vzz is the tensor's principal value of largest size. A coupling is the size of eQVzz/h, for the isotope's tabulated quadrupole moment Q (Stone, IAEA, INDC(NDS)-0833, 2021).", "Spin–orbit coupling is left out, which can move the gradients at and beside Pt and Au. In our tests it moved some heavy elements' by next to nothing, and Bi's in Bi₂Se₃ by over half.", "We haven't compared a gradient at Pt with measurement, so the known error doesn't cover it."], "caution": "Some of these results are doubtful; see the notes after them.", "structure": {"cell": {"a": 9.319, "b": 2.774, "c": 4.737, "beta": 102.1}, "sites": [["Pt", "4i", 0.2577, 0, 0.759], ["Cu", "2a", 0, 0, 0], ["Au", "2d", 0, 0.5, 0.5]], "relaxed_in": "r²SCAN", "starting_structure": "a calculated one from the Alexandria database"}, "values": {"sites": {"Pt": {"Vzz_1e21_V_per_m2": -4.1, "asymmetry": 0.11}, "Cu": {"Vzz_1e21_V_per_m2": -1.48, "asymmetry": 0.36, "isotope": "63Cu", "quadrupole_coupling_size_MHz": 7.87, "highest_NQR_line_MHz": 4.02}, "Au": {"Vzz_1e21_V_per_m2": -8.14, "asymmetry": 0.93, "Vzz_axis": "along a", "isotope": "197Au", "quadrupole_coupling_size_MHz": 108, "highest_NQR_line_MHz": 61.1}}}, "ground_state": {"method": "r²SCAN", "program": "dft", "energy_above_hull_meV_per_atom": 30, "magnetic_order": "none"}, "notes_on_the_results": {"notes": ["By Löwdin's projections in the DFT code, Au's d orbitals hold 9.73 electrons, and dxy + dx²−y² − (dxz + dyz)/2 − dz² is +0.03, with z along the axis of Vzz. These counts move charge from anions to cations, so they compare only between sites with like neighbours, and to about 0.03 electron. A positive imbalance makes Vzz more positive, but uneven p orbitals, which aren't counted, often outweigh it.", "The gradient at Pt is what is left of large parts that cancel.", "The gradient at Au is less sure than the known error says. Those of linear gold(I) were 11 to 38% too small, and those of square-planar gold(III) up to 1.9 mm/s off, most of all where the measured one is near zero.", "At Pt and Cu, a coarser mesh of k-points may change the gradient by up to a quarter, or by 0.04 × 10²¹ V/m² where it is small.", "Where the asymmetry is near 1, Vzz's sign and axis say little."]}, "run_times": {"this_property": ["r²SCAN single point with electric field gradients (4 atoms, 18,432 k-points): 97 s on 16 vCPUs (Intel Xeon).", "r²SCAN single point with electric field gradients on a coarser k-mesh as a check (4 atoms, 7,290 k-points): 2.8 min on 4 vCPUs (Intel Xeon).", "r²SCAN single point (4 atoms, 3,456 k-points): 35 s on 16 vCPUs (Intel Xeon).", "Together these used 46 vCPU-minutes."]}}